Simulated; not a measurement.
{"formula": "CsKAu4P2", "space_group": "I-4m2", "property": "orbital make-up of the electronic states", "method": {"name": "r²SCAN+rVV10, with Löwdin's projections of the states", "program": "our DFT code", "known_error": "In our tests on 61 crystals, our DFT code and VASP agreed within 0.05 eV on a centre and 1 point on a share nine times in ten, but another choice of orbitals often changes a share by 10 to 60% of itself, and typically moves a centre by 0.1 eV, or by 0.3 for an early metal's d and 0.7 for a metal's p."}, "notes": ["Our DFT code projects the states on free atoms' orbitals, made orthogonal by Löwdin's method, and our own script averages over energy, so counts and shares are approximate.", "A shell's centre is the mean energy of the middle 80% of its filled states, over all its element's atoms, and its marks are the means around their 10% and 90% points. Its count includes its share of the bonds, so a formally empty shell has one too.", "Energies are from the valence-band top, and states are counted down to −12 eV, or −17 for Cs 5p, K 3p and P 3p. A shell may have gaps between its marks, so its centre is a mean and needn't be a level. Weight in a distant band can pull a mark far out, and the centre too.", "The shares of the highest filled and the lowest empty state are means over any states that are degenerate with them. Those within 0.3 eV can differ, since a flatter band nearby can outweigh that state.", "The empty d shell of Cs isn't projected on, so the other atoms' shares take in part of that weight.", "These states are calculated without spin–orbit coupling, which would split Au 5d and Cs 5p.", "The remaining notes are on the crystal's structure and ground state.", "With spin–orbit coupling a gap in r²SCAN+rVV10 is usually too narrow, so it needn't be nearer the real one than the gap without."], "caution": "Some of these results are doubtful; see the notes after them.", "values": {"filled_shells": {"Cs 5p": {"electrons_per_atom": 6.0, "centre_eV": -9.32, "lower_mark_eV": -9.4, "upper_mark_eV": -9.2}, "K 3p": {"electrons_per_atom": 6.0, "centre_eV": -15.16, "lower_mark_eV": -15.2, "upper_mark_eV": -15.1}, "Au 5d": {"electrons_per_atom": 9.6, "centre_eV": -4.19, "lower_mark_eV": -5.8, "upper_mark_eV": -3.0}, "P 3p": {"electrons_per_atom": 4.2, "centre_eV": -3.22, "lower_mark_eV": -6.9, "upper_mark_eV": -0.6}}, "shares_within_0.3_eV_of_the_valence_band_top_percent": {"Au 5d": 41, "P 3p": 29, "the rest": 29}, "shares_within_0.3_eV_of_the_conduction_band_bottom_percent": {"P 3p": 4, "Au 5d": 3, "the rest": 93}, "shares_of_the_highest_filled_state_percent": {"Au 5d": 43, "P 3p": 23, "the rest": 34}, "shares_of_the_lowest_empty_state_percent": {"Au 5d": 2, "the rest": 98}}, "structure": {"cell": {"a": 5.853, "c": 14.529}, "sites": [["Cs", "2a", 0, 0, 0], ["K", "2c", 0, 0.5, 0.25], ["Au", "8i", 0.2475, 0, 0.3735], ["P", "2b", 0, 0, 0.5], ["P", "2d", 0, 0.5, 0.75]], "relaxed_in": "r²SCAN+rVV10", "starting_structure": "a calculated one from the Open Quantum Materials Database"}, "ground_state": {"method": "r²SCAN+rVV10", "program": "our DFT code", "energy_above_hull_meV_per_atom": 49, "magnetic_order": "none"}, "notes_on_the_results": {"notes": ["The highest energy at which Cs 5p holds most of the states is −9.26 eV, and the next band begins 0.95 eV above that. The highest energy at which K 3p holds most of the states is −15.11 eV, and the next band begins 2.60 eV above that.", "The rest of the states lies in shells that aren't named, such as most elements' outer s, or in no orbital, as between the atoms. At the conduction-band bottom it is so large that the named shells are a poor description. Most metals' empty p shells aren't projected on, so their neighbours' counts and shares take in part of that weight.", "The remaining notes are on the crystal's structure and ground state.", "The crystal's relaxation began in space group I-4 with 8 atoms in the primitive cell, and ended within 0.03 Å of the higher symmetry of space group I-4m2.", "At its size, the gap in r²SCAN+rVV10 is typically 20 to 40% too narrow, by our tests, and can be under half the real one."]}, "run_times": {"this_property": ["Our DFT code, r²SCAN+rVV10 single point with density of states (8 atoms, 6×6×6 k-mesh, 10×10×10 k-mesh for the density of states): 46 s on 16 vCPUs (Intel Xeon)."]}}